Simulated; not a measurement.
{"material": "P6₃/mmc MnAs(10-11) on Pmn2₁ TaIrTe₄(001)", "family": "joints between two conductors", "design": {"substrate": "TaIrTe4", "film": "MnAs", "fit": 1}, "method": "One abrupt interface between two stoichiometric slabs in vacuum, at 0 K, with the film strained to the substrate. Indices are on the axes of each space group's standard setting. Each crystal was relaxed beforehand in r²SCAN+rVV10 in VASP. The learned potential PET-MAD ranked its faces and endings, and with D3 chose the arrangement, and but for magnetic metals and some other magnets set the film's thinning and inner displacements and each slab's far face, which DFT holds as they are. r²SCAN+rVV10 in our DFT code (PAW, 480 eV, dipole correction) relaxed up to 6 Å on each side of the interface, and the same atoms of each slab alone, for up to three pairs of endings. The values are those of the pair with the highest work of separation less the cost of its two cuts, which is the potential's less what the bare slabs gain in DFT.", "check_against_measurements": {"summary": "The works were compared with published values for 30 pairs. The 6 pairs of solid elements, whose values rest on estimated surface energies, were 0.27 J/m² off (root mean square), but the 24 of a metal on a carbide, nitride or boride, mostly measured as liquid drops and then raised by 28% (the median by which the solid metals' calculated surface energies exceed their liquids' measured surface tensions), were 1.3 J/m² too high on average, and their differences hardly beat predicting none (1.15 against 1.26 J/m²). The work functions of 41 faces, nearly all of elements, were 0.31 eV off, and 0.11 eV too low on average. Works between other compounds, and the distance, are unchecked. About a fifth of the library was added after this comparison: most of its magnets, ordered alloys and semimetals, every crystal of over 24 atoms, and those with Pr, Nd or a noble gas.", "properties": {"work of separation": {"bar": "missed, with an error in a change of 1.18 J/m², against a bar of 0.45 and 1.44 for predicting no change", "least_change_taken_as_resolved": "1.45 J/m²"}, "contact potential": {"bar": "missed, with an error in a change of 0.41 eV, against a bar of 0.30 and 0.82 for predicting no change", "least_change_taken_as_resolved": "0.45 eV"}}}, "warnings": ["r²SCAN often makes a magnetic metal's moments too large, as it may MnAs's.", "Nothing tests how far the two crystals would react in time, or whether this interface could be grown. Other faces, endings or oxygen contents can give very different values."], "caution": "Some of these results are doubtful; see the notes after them.", "substrate": {"formula": "TaIrTe4", "space_group": "Pmn2_1", "lattice_lengths_A": [3.817, 12.539, 13.399], "face": "(001)", "cells_in_the_ending": 1, "outer_planes_before_relaxing": "Te₂, Te₂ at 0.6 Å, Ta₂Ir₂ at 2.0 Å", "on_the_relaxed_bare_face": "each element's outermost atom lies at a depth of 0.0 Å for Te, 1.9 Å for Ta and 1.9 Å for Ir", "bare_work_function_eV": 4.56}, "film": {"formula": "MnAs", "space_group": "P6_3/mmc", "lattice_lengths_A": [3.736, 3.736, 5.686], "face": "(10-11)", "cells_in_the_ending": 1, "outer_planes_before_relaxing": "Mn, MnAs at 1.3 Å, As at 1.6 Å, Mn at 2.8 Å", "on_the_relaxed_bare_face": "each element's outermost atom lies at a depth of 0.0 Å for Mn and 0.8 Å for As", "note": "The lattice lengths are the unstrained crystal's, and the bare levels the strained film's.", "bare_work_function_eV": 3.54}, "fit": "2 cells of MnAs(10-11) on 1 of TaIrTe₄(001), with [1-210] along [100], in 47.9 Å² and 64 atoms; the film is strained by +2.2% and −4.2% in the plane and +1.1% along its normal", "values": {"work_of_separation_J_per_m2": 0.99, "shortest_distance_across_A": 2.79, "contact_potential_eV": -1.02}, "standard_errors": {}, "definitions": {"work_of_separation_J_per_m2": "The energy to part the interface into two relaxed slabs, with the film still strained.", "shortest_distance_across_A": "The shortest distance between an atom of the substrate and one of the film.", "contact_potential_eV": "The film's work function less the substrate's, on the bare faces that join."}, "search": ["the learned potential PET-MAD, with D3's dispersion, relaxed 32 placings of 2 pairs of endings, and has a work of separation of 2.24 J/m² for this one", "TaIrTe₄ ends, before relaxing and in one cell of its face, in Te₂, Te₂ at 0.6 Å, Ta₂Ir₂ at 2.0 Å", "MnAs ends, before relaxing and in one cell of its face, in Mn, MnAs at 1.3 Å, As at 1.6 Å, Mn at 2.8 Å", "the potential has no spin, and was given V in place of Mn", "in the search, magnetic MnAs kept its bulk's structure throughout"], "other_endings": ["in the same DFT with MnAs ending in MnAs, As at 0.5 Å, Mn at 1.6 Å, MnAs at 2.9 Å, which ranks 0.64 J/m² behind: contact potential +0.33 eV and work of separation 0.44 J/m², with a bare work function of 4.89 eV for MnAs and Mn–Te nearest across (its joined cell's furthest atom, of Mn, moved 0.24 Å)"], "bonding": "shortest distance across 2.79 Å (Mn–Te, the film's atom first); contacts within 1.17 times their covalent radii and 0.7 Å of both atoms' shortest: Mn–Te 10.4 per nm² at 2.79–3.07 Å, Mn–Ta 2.1 per nm² at 3.49 Å", "magnetism": ["bulk MnAs is ferromagnetic, with 3.8 µB on Mn and 3.6 µB for each formula unit, which came lowest from 6 collinear starts in VASP's r²SCAN before it was relaxed, by 61 meV for each magnetic atom; longer and non-collinear orders weren't tried, and the real crystal's may differ", "in our DFT code's spheres, which differ from VASP's, its magnetic atoms nearest the interface have 3.9 to 4.0 µB on Mn, against 3.9 µB on Mn at the bare face; inside the slab they have 3.5 to 3.6 µB on Mn", "with spins started as in the bulk, the joined cell has 71.8 µB, and its parts 72.1"], "moments_of_the_structures_atoms_bohr_magnetons": [0.0, 0.0, -0.0, 0.0, 0.0, 0.0, -0.0, 0.0, 0.0, 0.0, 0.0, -0.0, -0.0, 0.01, -0.0, 0.01, 0.05, 0.04, 0.03, 0.06, -0.01, -0.0, 0.0, 0.01, -0.27, 3.81, -0.27, 3.56, -0.2, 3.59, -0.16, 3.6, -0.15, 3.63, -0.16, 3.55, -0.16, 3.63, -0.18, 3.55, -0.14, 3.71, -0.14, 4.0, -0.27, 3.81, -0.26, 3.56, -0.2, 3.59, -0.16, 3.6, -0.15, 3.65, -0.16, 3.51, -0.17, 3.55, -0.18, 3.56, -0.14, 3.63, -0.16, 3.87], "structure": {"cell_A": [[3.817, 0.0, 0.0], [0.0, 12.539, 0.0], [0.0, 0.0, 38.4]], "symbols": "Te Te Te Te Ta Ir Ir Ta Te Te Te Te Te Te Te Te Ta Ir Ir Ta Te Te Te Te As Mn As Mn As Mn As Mn As Mn As Mn As Mn As Mn As Mn As Mn As Mn As Mn As Mn As Mn As Mn As Mn As Mn As Mn As Mn As Mn", "substrate_atoms": 24, "positions_from_the_learned_potential_A": [[1.91, 2.23, 6.7], [1.91, 8.67, 6.71], [0.0, 5.41, 7.16], [0.0, 11.71, 7.28], [0.0, 2.85, 8.58], [3.82, 9.34, 8.53], [1.91, 0.41, 8.68], [1.91, 6.89, 8.68], [1.91, 10.57, 9.9], [1.91, 4.33, 10.09], [0.0, 1.04, 10.51], [0.0, 7.54, 10.56], [3.81, 10.11, 13.56], [3.81, 3.92, 13.19], [1.9, 7.08, 14.05], [1.9, 0.62, 13.87], [1.9, 9.61, 15.5], [1.9, 3.19, 14.93], [3.81, 12.02, 15.42], [3.81, 5.45, 15.36], [3.81, 1.96, 16.29], [3.81, 8.06, 16.98], [1.9, 11.61, 17.33], [1.9, 4.69, 17.3], [1.9, 10.09, 31.7], [3.81, 11.79, 31.47], [1.9, 0.94, 31.23], [3.81, 9.42, 30.04], [3.81, 11.62, 28.86], [1.9, 0.78, 28.62], [3.81, 2.48, 28.39], [1.9, 10.95, 27.2], [1.9, 0.62, 26.02], [3.81, 2.31, 25.78], [3.81, 10.28, 25.54], [3.81, 12.48, 24.36], [3.81, 2.15, 23.17], [3.81, 10.12, 22.94], [1.9, 11.81, 22.7], [1.9, 1.48, 21.52], [3.81, 9.96, 20.33], [1.9, 11.65, 20.09], [3.81, 0.81, 19.86], [1.9, 9.28, 18.67], [3.81, 3.82, 31.7], [1.9, 5.52, 31.47], [3.81, 7.21, 31.23], [1.9, 3.15, 30.04], [1.9, 5.35, 28.86], [3.81, 7.05, 28.62], [1.9, 8.75, 28.39], [3.81, 4.68, 27.2], [3.81, 6.89, 26.02], [1.9, 8.58, 25.78], [1.9, 4.01, 25.54], [1.9, 6.22, 24.36], [1.9, 8.42, 23.17], [1.9, 3.85, 22.94], [3.81, 5.54, 22.7], [3.81, 7.75, 21.52], [1.9, 3.69, 20.33], [3.81, 5.38, 20.09], [1.9, 7.08, 19.86], [3.81, 3.01, 18.67]], "relaxed_positions_A": [[1.91, 2.23, 6.7], [1.91, 8.67, 6.71], [0.0, 5.41, 7.16], [0.0, 11.71, 7.28], [0.0, 2.85, 8.58], [3.82, 9.34, 8.53], [1.91, 0.41, 8.68], [1.91, 6.89, 8.68], [1.91, 10.57, 9.9], [1.91, 4.33, 10.09], [0.0, 1.04, 10.51], [0.0, 7.54, 10.56], [3.82, 10.39, 13.48], [3.82, 3.95, 13.39], [1.91, 7.23, 13.98], [1.91, 0.86, 14.01], [1.91, 9.8, 15.38], [1.91, 3.3, 15.19], [3.82, 12.19, 15.44], [3.82, 5.68, 15.41], [3.82, 2.08, 16.57], [3.82, 8.22, 16.85], [1.91, 11.63, 17.36], [1.91, 5.0, 17.29], [1.9, 9.96, 31.96], [3.81, 11.66, 31.72], [1.9, 0.81, 31.48], [3.81, 9.29, 30.3], [3.81, 11.5, 29.11], [1.9, 0.65, 28.88], [3.81, 2.35, 28.64], [1.9, 10.82, 27.45], [1.9, 0.49, 26.27], [3.81, 2.19, 26.03], [3.81, 10.15, 25.8], [3.81, 12.36, 24.61], [3.81, 2.05, 23.45], [3.81, 10.0, 23.17], [1.9, 11.68, 23.02], [1.9, 1.37, 21.85], [3.81, 9.85, 20.5], [1.9, 11.52, 20.43], [3.81, 0.63, 20.27], [1.91, 9.09, 18.8], [3.81, 3.69, 31.96], [1.9, 5.39, 31.72], [3.81, 7.08, 31.48], [1.9, 3.02, 30.3], [1.9, 5.23, 29.11], [3.81, 6.92, 28.88], [1.9, 8.62, 28.64], [3.81, 4.55, 27.45], [3.81, 6.76, 26.27], [1.9, 8.46, 26.03], [1.9, 3.88, 25.8], [1.9, 6.09, 24.61], [1.9, 8.31, 23.41], [1.9, 3.74, 23.24], [3.81, 5.46, 23.06], [3.81, 7.65, 21.76], [1.9, 3.65, 20.68], [3.81, 5.32, 20.52], [1.9, 6.93, 20.13], [3.81, 2.84, 19.25]], "largest_force_eV_per_A": 0.066}, "notes_on_the_results": {"warnings": ["TaIrTe₄ has few states at its Fermi level, which its faces, strain or doping can therefore move, and it's calculated without spin–orbit coupling."]}, "run_times": ["structure search with the learned potential PET-MAD and D3 (64 atoms): 148 s on 16 vCPUs (AMD EPYC).", "r²SCAN+rVV10 relaxation of a slab in our DFT code, 5 runs (24 to 64 atoms): 52 to 1,320 s each on 16 vCPUs (AMD EPYC, Intel Xeon).", "r²SCAN+rVV10 single point of a slab in our DFT code, 3 runs (40 to 64 atoms): 223 to 554 s each on 60 vCPUs (Intel Xeon).", "r²SCAN+rVV10 single point of a slab in our DFT code, 3 runs (24 to 40 atoms): 70 to 289 s each on 16 vCPUs (AMD EPYC, Intel Xeon)."]}